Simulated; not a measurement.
{"series": "Loss of Cl from MCl2Br as a radical, in the gas", "what_changes": "the central atom, M", "about": "These values are gathered from the members' own records, and the series may have further members that aren't given here. A pair of members is compared in the methods that have both. The methods disagree on it if two put it in opposite orders, each by more than any stated margin, and it's otherwise too close to tell if one is within that margin. Signs are counted likewise. A percentage is null where the mean size is within the margin. Agreement between methods doesn't show that they're right.", "quantities": [{"quantity": "the reaction's enthalpy at 298 K, in kJ/mol", "methods_and_checks": ["Single points, in Gaussian bases, on PBE0-D3(BJ) structures, with shared vibrational and spin–orbit terms. CCSD(T) is in a triple-zeta basis, with MP2's correction to quadruple zeta. A member may never have been made. The check that follows covers only the members that are marked as within it. On 36 measured main-group bond enthalpies (nearly all to H, halogens or alkyls, and none of them to Ga or In), ωB97M-V is off by a mean of 10 kJ/mol (3.1%), and passes the marks that were set beforehand."], "members": [{"member": "BCl2Br", "ωB97M-V": 501.1, "PBE0-D3(BJ)": 486.0, "r²SCAN-D4": 478.4, "ωB97M(2)": 495.3, "CCSD(T)": 485.2}, {"member": "AlCl2Br", "ωB97M-V": 484.2, "PBE0-D3(BJ)": 465.2, "r²SCAN-D4": 469.8, "ωB97M(2)": 476.7, "CCSD(T)": 476.3}, {"member": "GaCl2Br", "ωB97M-V": 396.1, "PBE0-D3(BJ)": 391.0, "r²SCAN-D4": 392.3, "ωB97M(2)": 400.3, "CCSD(T)": 399.5}, {"member": "InCl2Br", "ωB97M-V": 360.3, "PBE0-D3(BJ)": 350.3, "r²SCAN-D4": 351.2, "ωB97M(2)": 358.9, "CCSD(T)": 352.0}], "agreement": {"margin": 4.0, "all methods": {"on_each_member's_sign": {"agree": 4, "disagree": 0}, "on_each_pair's_order": {"agree": 6, "disagree": 0}}, "PBE0-D3(BJ) against ωB97M-V": {"on_each_member's_sign": {"agree": 4, "disagree": 0}, "on_each_pair's_order": {"agree": 6, "disagree": 0}, "mean_difference": -12.3, "mean_absolute_difference_as_percent_of_the_mean_size": 2.8, "mean_absolute_difference_in_changes_between_members_as_percent_of_their_mean_size": 9.2}, "r²SCAN-D4 against ωB97M-V": {"on_each_member's_sign": {"agree": 4, "disagree": 0}, "on_each_pair's_order": {"agree": 6, "disagree": 0}, "mean_difference": -12.5, "mean_absolute_difference_as_percent_of_the_mean_size": 2.9, "mean_absolute_difference_in_changes_between_members_as_percent_of_their_mean_size": 12.1}, "ωB97M(2) against ωB97M-V": {"on_each_member's_sign": {"agree": 4, "disagree": 0}, "on_each_pair's_order": {"agree": 6, "disagree": 0}, "mean_difference": -2.63, "mean_absolute_difference_as_percent_of_the_mean_size": 1.1, "mean_absolute_difference_in_changes_between_members_as_percent_of_their_mean_size": 7.7}, "CCSD(T) against ωB97M-V": {"on_each_member's_sign": {"agree": 4, "disagree": 0}, "on_each_pair's_order": {"agree": 6, "disagree": 0}, "mean_difference": -7.18, "mean_absolute_difference_as_percent_of_the_mean_size": 2.0, "mean_absolute_difference_in_changes_between_members_as_percent_of_their_mean_size": 11.4}}}, {"quantity": "the length of the bond that breaks, in Å", "methods_and_checks": ["Relaxed in PBE0-D3(BJ), in the DFT code. On 33 measured gas-phase bond lengths, PBE0-D3(BJ) is off by a mean of 0.009 Å (0.5%), and passes the marks that were set beforehand."], "members": [{"member": "BCl2Br", "PBE0-D3(BJ)": 1.735}, {"member": "AlCl2Br", "PBE0-D3(BJ)": 2.07}, {"member": "GaCl2Br", "PBE0-D3(BJ)": 2.106}, {"member": "InCl2Br", "PBE0-D3(BJ)": 2.298}]}]}